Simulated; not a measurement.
{"material": "amorphous Ga₉₄Hf₆ oxide", "nominal_atomic_percent": {"Ga": 37.15, "Hf": 2.37, "O": 60.47}, "how_its_cells_were_made": "The learned potential PET-MAD-S 1.6 cooled 6 melts of about 100 atoms (starting temperature 2900 to 3100 K) at 64 to 68 K/ps, with its pressure corrected to DFT's, to 45% of their starting temperature, and then to 300 K in a few ps. VASP, in r²SCAN+rVV10 without spin, then relaxed each glass's atoms and volume at 0 K. Springs kept the hot anions from pairing. So fast a quench leaves more disorder than a real glass has, and the composition may really crystallise or unmix.", "cell": "Number 6 of 6. One cell's values scatter about the glass's.", "atoms_in_the_cell": {"Ga": 38, "Hf": 2, "O": 61}, "structure": {"method": "A learned potential's quench, last relaxed in r²SCAN+rVV10 by our DFT code.", "cubic_cell_side_angstrom": 10.634, "positions_angstrom": {"Ga": [[2.08, 1.74, 8.91], [8.93, 0.38, 8.13], [5.32, 10.23, 2.49], [9.89, 2.47, 10.12], [0.43, 5.01, 9.32], [1.49, 3.51, 6.85], [0.35, 9.66, 2.96], [6.02, 7.32, 3.27], [9.38, 7.13, 3.05], [8.64, 5.87, 7.34], [8.02, 10.06, 4.2], [6.83, 8.35, 7.79], [10.07, 4.66, 4.8], [1.74, 1.64, 1.61], [4.49, 5.18, 1.29], [2.15, 6.71, 7.03], [10.59, 10.02, 0.26], [0.92, 9.3, 7.9], [4.53, 2.05, 0.5], [2.25, 4.3, 3.61], [1.5, 6.39, 1.82], [5.98, 1.2, 5.54], [9.77, 4.04, 1.84], [8.02, 3.16, 7.34], [2.51, 0.61, 5.3], [7.04, 2.98, 10.53], [5.69, 5.19, 8.99], [1.97, 7.69, 10.01], [5.94, 0.22, 9.23], [3.84, 9.76, 7.81], [7.79, 9.23, 1.47], [7.97, 2.19, 3.15], [4.38, 8.3, 5.4], [4.81, 2.85, 7.71], [4.63, 5.35, 5.59], [4.46, 2.5, 3.42], [9.77, 8.1, 5.86], [10.27, 0.91, 5.54]], "Hf": [[8.36, 6.19, 10.48], [4.93, 7.81, 0.0]], "O": [[1.34, 10.46, 1.48], [2.14, 10.62, 8.35], [1.23, 4.39, 5.22], [0.15, 2.45, 1.16], [1.19, 1.75, 6.13], [4.26, 0.98, 2.11], [4.17, 1.28, 4.94], [2.76, 1.89, 10.62], [4.88, 3.45, 1.69], [9.6, 9.06, 4.32], [4.89, 0.81, 7.81], [9.02, 1.66, 6.82], [3.29, 6.73, 5.63], [8.21, 2.41, 9.15], [6.88, 10.25, 5.59], [2.71, 7.94, 8.34], [3.09, 9.62, 6.05], [2.98, 2.72, 7.65], [5.2, 8.55, 7.03], [7.71, 8.07, 3.05], [1.5, 5.18, 7.79], [9.36, 4.36, 6.53], [1.27, 6.09, 10.61], [4.9, 8.83, 3.67], [4.71, 9.48, 9.48], [7.3, 4.82, 7.95], [0.69, 7.82, 6.75], [6.31, 2.25, 3.95], [9.65, 6.47, 4.76], [0.5, 8.77, 9.67], [4.32, 5.82, 10.17], [3.06, 5.6, 2.41], [5.93, 9.15, 1.11], [9.72, 4.36, 10.52], [4.7, 4.81, 7.34], [7.45, 9.99, 8.56], [0.62, 4.95, 2.71], [6.87, 4.84, 10.58], [9.52, 9.95, 1.73], [9.13, 3.66, 3.6], [1.04, 0.03, 4.34], [7.14, 0.04, 2.67], [0.63, 2.99, 8.83], [2.46, 2.55, 3.02], [3.08, 7.97, 0.76], [3.98, 4.07, 4.47], [8.38, 8.11, 0.17], [5.78, 6.62, 4.92], [10.05, 0.62, 9.63], [6.16, 1.22, 0.09], [6.36, 2.6, 6.68], [5.62, 6.6, 1.67], [8.17, 2.76, 1.39], [8.95, 5.87, 1.77], [6.45, 7.11, 9.18], [5.26, 3.22, 9.48], [9.06, 1.01, 4.15], [10.07, 10.0, 6.93], [0.47, 7.79, 2.51], [9.65, 6.23, 8.84], [8.23, 7.6, 6.82]]}}, "density": {"method": "The volume that VASP's r²SCAN+rVV10 gave after the learned potential's quench.", "known_error": "It was 4% from the measured density (root mean square) in 45 oxide glasses and dense films.", "g_per_cm3": 5.5}, "thermal_conductivity": {"method": "Calculated by the harmonic theory of Allen and Feldman, in r²SCAN+rVV10 without spin, by our plane-wave PAW DFT code. That relaxed the cell's atoms again at its volume, to 0.003 eV/Å, and found its force constants by perturbation theory, at 500 eV and Γ. They were interpolated to 4×4×4 wavevectors, with the long-ranged forces of the Born charges. A mode's diffusivity sums its couplings to the others by the heat flux, and we gave that sum's delta function a Gaussian's standard deviation of 1.1 meV, which is four spacings of the lower half of the modes. The modes have Bose–Einstein statistics, and the structure is frozen at every temperature. Anharmonicity, the long free paths of sound waves, any electrons' heat and a film's interfaces are left out.", "known_error": "It usually reads low, and it failed its check on films. For about 55 bulk oxide glasses at room temperature, it gave a median 0.8 of the measured value, and 0.65 to 1.1 for eight in ten. About a quarter of those were measured as diffusivities, which we multiplied by our own heat capacities. For 19 oxide and nitride films the median was 0.8 too, but that range was 0.5 to 1.6, and it predicted the changes between one laboratory's films no better than assuming none. In–Zn and In–Ga–Zn oxides read 0.45 to 0.75, and no oxide of Hf or Zr could be checked. Other temperatures are nearly unchecked, and the cold values can be much lower still, as Si₃N₄'s was at 100 K.", "at_300_k_w_per_m_k": 0.89, "along_x_y_and_z_at_300_k_w_per_m_k": [0.863, 0.919, 0.889], "by_temperature_w_per_m_k": {"100 K": 0.465, "150 K": 0.636, "200 K": 0.752, "250 K": 0.833, "300 K": 0.89, "400 K": 0.962, "500 K": 1.0, "600 K": 1.03}}, "dielectric_response": {"method": "Perturbation theory in r²SCAN+rVV10 by our DFT code, on a shifted 2×2×2 mesh, with the ions' part from the harmonic modes at Γ. One soft mode can dominate that part in a cell.", "known_error": "These weren't themselves checked against measurements. In 356 oxide cells both constants were a median 2% above those of a method in VASP, whose static constant erred by about 25% against measured oxides. That one was 1.6 to 1.8 times too high for five of nine films with much La or Zr, and only 0.4 to 0.6 of the four highest measured constants, those of Nb₂O₅, SrTa₂O₆, LaLuO₃ and a bismuth borate.", "electronic_dielectric_constant": 3.58, "static_dielectric_constant": 11.8, "mean_born_charges_e": {"Ga": 2.99, "Hf": 4.52, "O": -2.01}}, "run_times": ["r²SCAN+rVV10 relaxation, perturbation theory with a field and Allen–Feldman sums in our DFT code (101 atoms): 602 s on 16 vCPUs (AMD EPYC)."]}